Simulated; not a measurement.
{"formula": "RaGdAuSe3", "space_group": "Cmcm", "property": "electric field gradients and quadrupole couplings", "method": {"name": "r²SCAN+rVV10", "program": "dft", "known_error": "These runs use the DFT code's usual PAW data, as the ground state did."}, "notes": ["The gradients are for atoms at rest. Vzz is the tensor's principal value of largest size. A coupling is the size of eQVzz/h, for the isotope's tabulated quadrupole moment Q (Stone, IAEA, INDC(NDS)-0833, 2021). A site's number counts its element's sites in the structure's order.", "Spin–orbit coupling is left out, which can move the gradients at and beside Gd and Au. In our tests it moved some heavy elements' by next to nothing, and Bi's in Bi₂Se₃ by over half.", "The gradient at Gd is less sure than the known error says: in our tests on three metals, Gd's was 0.4 to 1.6 times the measured one.", "We haven't compared a gradient at Ra with measurement, so the known error doesn't cover it.", "The gradients are those of the magnetic state, whose order, uneven filling of the orbitals or slight distortion can give a site a gradient or an asymmetry that the structure's symmetry forbids. Where it makes a site's atoms differ, the largest is given. An NQR line leaves out the hyperfine field of that order, which would split it.", "The remaining notes are on the crystal's structure and ground state.", "Nearly all the compounds of Ra from which the hull is built are copies of like elements' compounds, so a missing competing phase is likelier than usual.", "The gap in r²SCAN+rVV10 is typically 20 to 30% too narrow, by our tests.", "r²SCAN+rVV10 can choose the wrong magnetic order, or give one to a crystal that really has none."], "caution": "Some of these results are doubtful; see the notes after them.", "values": {"sites": {"Ra": {"Vzz_1e21_V_per_m2": -4.4, "asymmetry": 0.92}, "Gd": {"Vzz_1e21_V_per_m2": 5.61, "asymmetry": 0.55, "isotope": "155Gd", "quadrupole_coupling_size_MHz": 172, "highest_NQR_line_MHz": 90.3}, "Au": {"Vzz_1e21_V_per_m2": -8.45, "asymmetry": 0.71, "Vzz_axis": "along c", "isotope": "197Au", "quadrupole_coupling_size_MHz": 112, "highest_NQR_line_MHz": 60.4}, "Se1": {"Vzz_1e21_V_per_m2": -13.9, "asymmetry": 0.54}, "Se2": {"Vzz_1e21_V_per_m2": 19.0, "asymmetry": 0.11}}}, "structure": {"cell": {"a": 4.272, "b": 14.402, "c": 10.761}, "sites": [["Ra", "4c", 0, 0.2502, 0.25], ["Gd", "4a", 0, 0, 0], ["Au", "4c", 0, 0.5378, 0.25], ["Se", "4c", 0, 0.926, 0.25], ["Se", "8f", 0, 0.3639, 0.5481]], "relaxed_in": "r²SCAN+rVV10", "starting_structure": "a guess, made by putting other elements into another crystal's structure, with its cell estimated from like compounds, by learned potentials and a fit to DFT's volumes"}, "ground_state": {"method": "r²SCAN+rVV10", "program": "dft", "energy_above_hull_meV_per_atom": 0, "magnetic_order": "antiferromagnetic"}, "notes_on_the_results": {"notes": ["By Löwdin's projections in the DFT code, Au's d orbitals hold 9.73 electrons, and dxy + dx²−y² − (dxz + dyz)/2 − dz² is +0.03, with z along the axis of Vzz. These counts move charge from anions to cations, so they compare only between sites with like neighbours, and to about 0.03 electron. A positive imbalance makes Vzz more positive, but uneven p orbitals, which aren't counted, often outweigh it.", "The gradient at Au is less sure than the known error says. Those of linear gold(I) were 11 to 38% too small, and those of square-planar gold(III) up to 1.9 mm/s off, most of all where the measured one is near zero.", "Where the asymmetry is near 1, Vzz's sign and axis say little."]}, "run_times": {"this_property": ["r²SCAN+rVV10 single point with electric field gradients (24 atoms, 96 k-points, spin-polarised): 6.0 min on 16 vCPUs (Intel Xeon).", "r²SCAN+rVV10 single point (24 atoms, 96 k-points, spin-polarised): 3.9 min on 16 vCPUs (AMD EPYC).", "Together these used 2.6 vCPU-hours."]}}